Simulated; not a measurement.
{"formula": "La2MgSn2", "space_group": "P4/mbm", "property": "orbital make-up of the electronic states", "method": {"name": "r²SCAN, with Löwdin's projections of the states", "program": "our DFT code", "known_error": "In our tests on 61 crystals, our DFT code and VASP agreed within 0.05 eV on a centre and 1 point on a share nine times in ten, but another choice of orbitals often changes a share by 10 to 60% of itself, and typically moves a centre by 0.1 eV, or by 0.3 for an early metal's d and 0.7 for a metal's p."}, "notes": ["Our DFT code projects the states on free atoms' orbitals, made orthogonal by Löwdin's method, and our own script averages over energy, so counts and shares are approximate.", "A shell's centre is the mean energy of the middle 80% of its filled states, over all its element's atoms, and its marks are the means around their 10% and 90% points. Its count includes its share of the bonds, so a formally empty shell has one too.", "Energies are from the Fermi level, and states are counted down to −12 eV, or −17 for La 5d, Sn 5s and Sn 5p. A shell may have gaps between its marks, so its centre is a mean and needn't be a level. Weight in a distant band can pull a mark far out, and the centre too.", "Densities of states are of both spins, and are converged to about 5%, except beside narrow peaks and in dips. Those at the Fermi level are averaged over about 0.1 eV, so beside a steep edge they take in its tail.", "The rest of the states lies in shells that aren't named, such as most elements' outer s, or in no orbital, as between the atoms. Most metals' empty p shells aren't projected on, so their neighbours' counts and shares take in part of that weight.", "The d shell of La is wide enough to take in part of the neighbours' states, so its weight in the filled states and at the Fermi level can be too high.", "The f shell of La is empty in the free atom, so its count is mixed in from other states, and its weight in the filled states and at the Fermi level depends much on the projection.", "These states are calculated without spin–orbit coupling, which would split Sn 5p."], "structure": {"cell": {"a": 7.984, "c": 4.763}, "sites": [["La", "4g", 0.1758, 0.6758, 0], ["Mg", "2b", 0, 0, 0.5], ["Sn", "4h", 0.3726, 0.8726, 0.5]], "relaxed_in": "r²SCAN", "starting_structure": "a calculated one from the Alexandria database"}, "values": {"filled_shells": {"La 5d": {"electrons_per_atom": 2.3, "centre_eV": -1.68, "lower_mark_eV": -5.7, "upper_mark_eV": -0.3}, "La 4f": {"electrons_per_atom": 0.1, "centre_eV": -1.28, "lower_mark_eV": -3.8, "upper_mark_eV": -0.3}, "Sn 5s": {"electrons_per_atom": 1.4, "centre_eV": -7.31, "lower_mark_eV": -8.5, "upper_mark_eV": -5.0}, "Sn 5p": {"electrons_per_atom": 3.1, "centre_eV": -2.02, "lower_mark_eV": -4.1, "upper_mark_eV": -0.8}}, "states_at_the_fermi_level_per_eV_per_atom": 0.43, "mean_states_per_eV_per_atom_in_ranges_from_the_fermi_level": {"−1.5 to 0 eV": 0.72, "−0.3 to 0 eV": 0.43, "0 to 0.3 eV": 0.38, "0 to 1.5 eV": 0.67}, "shares_at_the_fermi_level_percent": {"La 5d": 66, "Sn 5p": 14, "La 4f": 5, "the rest": 15}, "states_at_the_fermi_level_per_eV_per_atom_of_its_element": {"La 5d": 0.7, "La 4f": 0.051, "Sn 5s": 0.002, "Sn 5p": 0.15}}, "ground_state": {"method": "r²SCAN", "program": "our DFT code", "energy_above_hull_meV_per_atom": 0, "magnetic_order": "none"}, "notes_on_the_results": {"notes": ["Within 1.5 eV of the Fermi level the density of states, per eV and atom and averaged over about 0.1 eV, is highest (1.67) at the upper end of that range. Within 1.5 eV of the Fermi level it is lowest (0.32) at +0.30 eV."]}, "run_times": {"this_property": ["Our DFT code, r²SCAN single point with density of states (10 atoms, 200 k-points, 1,134-point k-mesh for the density of states): 21 s on 16 vCPUs (AMD EPYC)."]}}